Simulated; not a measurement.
{"formula": "SrMgGe2O6", "space_group": "C2/c", "property": "electric field gradients and quadrupole couplings", "method": {"name": "r²SCAN", "program": "dft", "known_error": "In our tests on 74 crystals, 83 quadrupole couplings of various elements lay typically 10% from the measured ones, and within 25% four times in five, though small ones can be far off."}, "notes": ["The gradients are for atoms at rest. Vzz is the tensor's principal value of largest size. A coupling is the size of eQVzz/h, for the isotope's tabulated quadrupole moment Q (Stone, IAEA, INDC(NDS)-0833, 2021). A site's number counts its element's sites in the structure's order.", "The remaining notes are on the crystal's structure and ground state.", "The gap in r²SCAN is typically 20 to 30% too narrow, by our tests."], "caution": "The crystal's structure or ground state is in some doubt; see the notes after the results.", "structure": {"cell": {"a": 10.206, "b": 10.436, "c": 5.815, "beta": 110.45}, "sites": [["Sr", "4e", 0, 0.1122, 0.25], ["Mg", "4e", 0, 0.7722, 0.25], ["Ge", "8f", 0.1927, 0.4197, 0.1942], ["O", "8f", 0.1057, 0.28, 0.0791], ["O", "8f", 0.125, 0.0937, 0.6942], ["O", "8f", 0.1485, 0.4628, 0.4565]], "relaxed_in": "r²SCAN", "starting_structure": "a calculated one from the Alexandria database"}, "values": {"sites": {"Sr": {"Vzz_1e21_V_per_m2": 8.42, "asymmetry": 0.07, "isotope": "87Sr", "quadrupole_coupling_size_MHz": 62.1, "highest_NQR_line_MHz": 10.3}, "Mg": {"Vzz_1e21_V_per_m2": -3.09, "asymmetry": 0.06, "Vzz_axis": "at 17° to its shortest bond (to O)", "isotope": "25Mg", "quadrupole_coupling_size_MHz": 14.8, "highest_NQR_line_MHz": 4.45}, "Ge": {"Vzz_1e21_V_per_m2": -8.12, "asymmetry": 0.14, "isotope": "73Ge", "quadrupole_coupling_size_MHz": 38.5, "highest_NQR_line_MHz": 6.4}, "O1": {"Vzz_1e21_V_per_m2": 9.74, "asymmetry": 0.26, "isotope": "17O", "quadrupole_coupling_size_MHz": 6.03, "highest_NQR_line_MHz": 1.79}, "O2": {"Vzz_1e21_V_per_m2": 8.87, "asymmetry": 0.23, "isotope": "17O", "quadrupole_coupling_size_MHz": 5.49, "highest_NQR_line_MHz": 1.63}, "O3": {"Vzz_1e21_V_per_m2": 13.3, "asymmetry": 0.32, "isotope": "17O", "quadrupole_coupling_size_MHz": 8.23, "highest_NQR_line_MHz": 2.42}}}, "ground_state": {"method": "r²SCAN", "program": "dft", "energy_above_hull_meV_per_atom": 112, "magnetic_order": "none"}, "notes_on_the_results": {"notes": ["The remaining notes are on the crystal's structure and ground state.", "The crystal lies 112 meV per atom above another structure of this formula, one built by analogy with a form of CaMgGe₂O₆, in space group C2/c too but with its atoms arranged differently."]}, "run_times": {"this_property": ["r²SCAN single point with electric field gradients (20 atoms, 144 k-points): 6 s on 16 vCPUs (AMD EPYC)."]}}